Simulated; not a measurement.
{"material": "amorphous Mg₀.₇B₀.₃O₁.₁₅ on monolayer WS₂", "family": "amorphous insulators on monolayer channels", "design": {"channel": "WS2", "host": "Mg", "guest": "B", "share": 0.3, "nitrogen": 0}, "what": "one periodic stack of amorphous Mg₀.₇B₀.₃O₁.₁₅ and monolayer WS₂, with two interfaces", "formula": "Mg47W12B20H8O81S24", "method": "A stack is periodic, with one perfect trigonal prismatic sheet of 12 formula units between the two faces of a film of the insulator. The film was melted and quenched alone by the learned potential PET-MAD, with every mass set to 25 u, and four hydrogens on each face, which extra anions balance (two H₂O in an oxide). Restraints kept it within 21 Å, the anions apart, and each hydrogen on an anion near its face. That potential, with D3's dispersion, laid the sheet on the film and set the stack's height. Then r²SCAN+rVV10 relaxed its atoms for up to about eight steps at Γ, and r²SCAN at one other k-point lined up the sheet and the film's middle by the potentials at their atoms. The insulator's edges are medians over 6 cells of the glass alone, which PET-MAD quenched and r²SCAN relaxed. They are from PBE0 with 1/ε∞ of exact exchange, in one snapshot of PET-MAD's zero-point and 300 K vibrations. The sheet is cut from the 2H crystal, as r²SCAN+rVV10 relaxes that. Its edges are the free sheet's in HSE06, each moved as spin–orbit coupling moves r²SCAN's. The code is our DFT code, but for the crystal, the spin–orbit shifts and the glass's ε∞, which are VASP's.", "check_against_measurements": {"summary": "This method failed its check, against 20 barriers for holes by photoemission on MoS₂ and WS₂ of one or more layers. A change of insulator was 1.31 eV off (root mean square), where 0.5 was allowed and predicting no change gives 1.28. The values were 1.0 eV off, and the worst, one each of TiO₂ and ZnO, 2.5 eV. Three changes of channel on silica were 0.95 eV off, against 0.57. Six conduction edges by internal photoemission were from 0.4 eV too low to 1.4 eV too high. These figures are from before hydrogen was tethered to the anions in the melt. The channel's gap, which the barrier for electrons subtracts, is unchecked, as are the density, the permittivity and the bonds.", "properties": {}}, "caveats": ["The barriers rest on the dipoles of the film's faces, which the potential and the assumed amount of hydrogen set, and the standard errors leave that out. The potential feels no long-range field, and nothing keeps a film unpolarised. So a stack's barriers are for the film's middle, between faces whose own can differ by 2 eV. An insulator that is grown on a sheet may meet it quite differently, and its screening of the sheet's gap isn't included.", "A stack has a gap if r²SCAN gives it over 0.3 eV at its one k-point. The others are averaged in, and the mean is unsound if they are the majority.", "By our own rule, a cell is partly crystallised if its cations' strongest Bragg peak is over half a perfect crystal's. Glassy ones have 0.15 to 0.4 of it, and some lie between.", "The hybrid's gaps of these glasses can miss those of real films by about 2 eV either way. Silica's is 9.9 eV against a measured 8.9 (Afanas'ev and Stesmans, 2000).", "The quick quench leaves defects in some films, such as molecules of water, or silicon with under four anions."], "this_stack": {"electron_barrier_ev": 3.162, "hole_barrier_ev": 1.793, "r2scan_gap_at_one_k_point_ev": 1.643}, "mean_of_all_stacks": {"electron_barrier_ev": 3.022, "hole_barrier_ev": 1.932, "percent_with_a_gap": 100.0}, "partly_crystallised": false, "strongest_bragg_peak_of_the_cations": 0.136, "closest_pair_across_without_hydrogen": {"atoms": "S–O", "angstrom": 3.03}, "hydrogens_on_no_anion": 0, "quench_ps": 15.3, "structure_from_learned_potential": {"lattice_angstrom": [[10.97, 0.0, 0.0], [-5.485, 9.5, 0.0], [0.0, 0.0, 25.589]], "sites_fractional": [["W", 0.1578, 0.6594, 0.0597], ["S", 0.8247, 0.3262, 0.9991], ["S", 0.8238, 0.326, 0.1206], ["W", 0.3251, 0.9926, 0.0609], ["S", 0.9913, 0.6606, 0.9988], ["S", 0.9908, 0.6584, 0.1206], ["W", 0.1579, 0.1597, 0.0609], ["S", 0.8245, 0.8251, 0.9988], ["S", 0.8236, 0.8257, 0.121], ["W", 0.3241, 0.4921, 0.0599], ["S", 0.9922, 0.1593, 0.9989], ["S", 0.9893, 0.1587, 0.1212], ["W", 0.4882, 0.8238, 0.0587], ["S", 0.1572, 0.4918, 0.9987], ["S", 0.1576, 0.4931, 0.1207], ["W", 0.4907, 0.3258, 0.0603], ["S", 0.1594, 0.9934, 0.0009], ["S", 0.157, 0.9924, 0.1218], ["W", 0.6574, 0.6591, 0.0598], ["S", 0.3237, 0.3248, 0.9992], ["S", 0.3245, 0.3269, 0.1215], ["W", 0.8252, 0.992, 0.0592], ["S", 0.4909, 0.6579, 0.9984], ["S", 0.4904, 0.6599, 0.1203], ["W", 0.6569, 0.16, 0.0594], ["S", 0.3231, 0.8266, 0.9984], ["S", 0.3239, 0.825, 0.1212], ["W", 0.8245, 0.4929, 0.0597], ["S", 0.4902, 0.1592, 0.9991], ["S", 0.4921, 0.16, 0.1216], ["W", 0.9908, 0.8257, 0.0605], ["S", 0.6571, 0.4923, 0.999], ["S", 0.6588, 0.4934, 0.1208], ["W", 0.9911, 0.3258, 0.0599], ["S", 0.6579, 0.9929, 0.9981], ["S", 0.6557, 0.9904, 0.1176], ["O", 0.5526, 0.998, 0.6318], ["Mg", 0.5078, 0.6818, 0.5382], ["B", 0.6141, 0.5677, 0.4668], ["Mg", 0.0513, 0.129, 0.7316], ["B", 0.2376, 0.2831, 0.256], ["B", 0.6966, 0.5186, 0.741], ["O", 0.0289, 0.9562, 0.8966], ["B", 0.5583, 0.1416, 0.3183], ["O", 0.7102, 0.4733, 0.7889], ["Mg", 0.9649, 0.089, 0.5854], ["O", 0.5945, 0.197, 0.3684], ["O", 0.5335, 0.2181, 0.2794], ["Mg", 0.8105, 0.7217, 0.2452], ["Mg", 0.9212, 0.3272, 0.5373], ["Mg", 0.9108, 0.978, 0.8454], ["Mg", 0.1808, 0.5438, 0.274], ["O", 0.3633, 0.7109, 0.2887], ["Mg", 0.812, 0.2518, 0.3818], ["O", 0.2861, 0.9572, 0.5783], ["O", 0.0593, 0.3241, 0.7091], ["O", 0.0079, 0.8095, 0.2246], ["Mg", 0.0903, 0.8618, 0.4007], ["O", 0.868, 0.8687, 0.5773], ["O", 0.3052, 0.0419, 0.7291], ["B", 0.3926, 0.1678, 0.2649], ["Mg", 0.845, 0.8197, 0.5016], ["B", 0.6204, 0.2626, 0.5473], ["O", 0.2918, 0.0324, 0.2675], ["O", 0.9972, 0.2518, 0.4021], ["O", 0.5401, 0.6379, 0.8167], ["Mg", 0.9394, 0.1838, 0.2599], ["Mg", 0.1936, 0.6915, 0.7902], ["O", 0.4186, 0.1949, 0.6616], ["O", 0.1392, 0.6966, 0.2476], ["Mg", 0.5693, 0.4907, 0.5702], ["O", 0.5595, 0.7411, 0.6175], ["O", 0.8163, 0.1231, 0.5602], ["Mg", 0.6452, 0.9157, 0.6714], ["O", 0.0165, 0.5378, 0.5486], ["O", 0.109, 0.1651, 0.257], ["Mg", 0.6333, 0.4, 0.376], ["B", 0.8802, 0.9116, 0.3255], ["B", 0.0144, 0.6925, 0.242], ["O", 0.9989, 0.1604, 0.8027], ["O", 0.3544, 0.1026, 0.4335], ["O", 0.2837, 0.7475, 0.4656], ["B", 0.4066, 0.6054, 0.8029], ["O", 0.5176, 0.9142, 0.4333], ["Mg", 0.6963, 0.0485, 0.4977], ["Mg", 0.8795, 0.4132, 0.2881], ["O", 0.3033, 0.4691, 0.7913], ["O", 0.124, 0.0577, 0.418], ["O", 0.9834, 0.5283, 0.6593], ["Mg", 0.9262, 0.4012, 0.7178], ["O", 0.8277, 0.4448, 0.3643], ["Mg", 0.6263, 0.6473, 0.6749], ["O", 0.742, 0.2368, 0.6874], ["O", 0.7264, 0.0574, 0.2274], ["Mg", 0.3747, 0.4297, 0.7266], ["B", 0.979, 0.284, 0.4516], ["O", 0.8431, 0.9152, 0.2739], ["O", 0.6759, 0.6322, 0.5138], ["O", 0.6148, 0.4493, 0.45], ["O", 0.9803, 0.8759, 0.3363], ["O", 0.4995, 0.4374, 0.3462], ["B", 0.167, 0.927, 0.734], ["O", 0.0715, 0.3252, 0.4923], ["Mg", 0.4024, 0.8762, 0.584], ["O", 0.9849, 0.7618, 0.6149], ["Mg", 0.0022, 0.697, 0.6864], ["Mg", 0.0988, 0.3673, 0.7894], ["O", 0.4926, 0.847, 0.5204], ["O", 0.0205, 0.8156, 0.489], ["O", 0.5497, 0.6294, 0.441], ["Mg", 0.9912, 0.7735, 0.8707], ["O", 0.5709, 0.4762, 0.7173], ["O", 0.4049, 0.5673, 0.6746], ["O", 0.6117, 0.6163, 0.2321], ["O", 0.0485, 0.3239, 0.6137], ["Mg", 0.3371, 0.1491, 0.5908], ["O", 0.6087, 0.0261, 0.737], ["O", 0.2477, 0.8555, 0.3632], ["O", 0.8287, 0.573, 0.8817], ["O", 0.0012, 0.3814, 0.2372], ["O", 0.1574, 0.7618, 0.8558], ["Mg", 0.4801, 0.0607, 0.6877], ["Mg", 0.0887, 0.9749, 0.2675], ["O", 0.3186, 0.6802, 0.6148], ["Mg", 0.2326, 0.316, 0.5211], ["O", 0.0216, 0.6282, 0.4146], ["O", 0.5164, 0.0034, 0.3116], ["B", 0.4271, 0.6961, 0.3322], ["Mg", 0.4252, 0.0001, 0.3928], ["O", 0.1537, 0.7981, 0.7366], ["Mg", 0.8557, 0.8105, 0.7485], ["O", 0.7397, 0.6231, 0.6124], ["Mg", 0.3976, 0.4682, 0.4001], ["Mg", 0.728, 0.169, 0.6157], ["O", 0.8151, 0.6316, 0.717], ["O", 0.3854, 0.718, 0.794], ["O", 0.812, 0.2027, 0.3086], ["Mg", 0.3039, 0.8573, 0.2885], ["O", 0.3962, 0.4821, 0.5498], ["O", 0.2561, 0.2303, 0.7142], ["B", 0.7099, 0.1676, 0.7351], ["O", 0.3417, 0.5996, 0.3702], ["B", 0.3261, 0.1647, 0.701], ["O", 0.9458, 0.1103, 0.6629], ["Mg", 0.6953, 0.6102, 0.8361], ["Mg", 0.8534, 0.4414, 0.8246], ["O", 0.7811, 0.2505, 0.7765], ["O", 0.6951, 0.8178, 0.7211], ["Mg", 0.6821, 0.9669, 0.3056], ["Mg", 0.4839, 0.2581, 0.4759], ["O", 0.5932, 0.1656, 0.5104], ["O", 0.8647, 0.7895, 0.8212], ["O", 0.0591, 0.5288, 0.3382], ["O", 0.7413, 0.3337, 0.5766], ["Mg", 0.1044, 0.9183, 0.5559], ["Mg", 0.472, 0.4769, 0.2777], ["B", 0.4199, 0.6569, 0.636], ["O", 0.8427, 0.2602, 0.4617], ["Mg", 0.1249, 0.5301, 0.6117], ["Mg", 0.6415, 0.8265, 0.4107], ["Mg", 0.8781, 0.5356, 0.5989], ["O", 0.3633, 0.2732, 0.2498], ["Mg", 0.8212, 0.155, 0.8316], ["O", 0.7912, 0.9404, 0.4652], ["B", 0.9687, 0.5374, 0.3732], ["Mg", 0.9508, 0.0595, 0.4172], ["Mg", 0.0779, 0.6703, 0.4905], ["O", 0.568, 0.7778, 0.3389], ["O", 0.8803, 0.3201, 0.874], ["O", 0.1583, 0.1305, 0.5616], ["Mg", 0.2195, 0.6756, 0.3901], ["O", 0.5135, 0.2975, 0.554], ["B", 0.8598, 0.7549, 0.6025], ["Mg", 0.6012, 0.8468, 0.7893], ["B", 0.4243, 0.833, 0.4729], ["O", 0.7282, 0.9617, 0.8427], ["O", 0.8194, 0.9569, 0.3617], ["O", 0.8824, 0.5792, 0.2553], ["O", 0.3098, 0.2862, 0.4513], ["B", 0.0198, 0.2575, 0.661], ["O", 0.029, 0.503, 0.7826], ["O", 0.2685, 0.4172, 0.2633], ["O", 0.0528, 0.9448, 0.7292], ["B", 0.2573, 0.1473, 0.4328], ["H", 0.6942, 0.0123, 0.193], ["H", 0.009, 0.4111, 0.2014], ["H", 0.571, 0.6522, 0.2076], ["H", 0.688, 0.1195, 0.2318], ["H", 0.1069, 0.025, 0.9163], ["H", 0.2355, 0.804, 0.8795], ["H", 0.812, 0.5308, 0.9157], ["H", 0.901, 0.3345, 0.9105]]}, "structure_after_r2scan": {"lattice_angstrom": [[10.97, 0.0, 0.0], [-5.485, 9.5, 0.0], [0.0, 0.0, 25.589]], "sites_fractional": [["W", 0.1478, 0.5817, 0.0599], ["S", 0.8139, 0.2478, 0.9988], ["S", 0.814, 0.2487, 0.1209], ["W", 0.3144, 0.9145, 0.0601], ["S", 0.9815, 0.5813, 0.9987], ["S", 0.9812, 0.5822, 0.1214], ["W", 0.1474, 0.0809, 0.0595], ["S", 0.8151, 0.7486, 0.9978], ["S", 0.814, 0.7476, 0.1206], ["W", 0.3143, 0.4144, 0.059], ["S", 0.9807, 0.0826, 0.9985], ["S", 0.9805, 0.0805, 0.1212], ["W", 0.4795, 0.7463, 0.0588], ["S", 0.1468, 0.4147, 0.9982], ["S", 0.1488, 0.4148, 0.1208], ["W", 0.4808, 0.248, 0.0596], ["S", 0.1489, 0.9143, 0.9987], ["S", 0.148, 0.915, 0.1212], ["W", 0.6475, 0.5816, 0.0591], ["S", 0.3139, 0.2471, 0.9979], ["S", 0.3137, 0.248, 0.1206], ["W", 0.8147, 0.9144, 0.0591], ["S", 0.4806, 0.5807, 0.9974], ["S", 0.4803, 0.5805, 0.1204], ["W", 0.6472, 0.0811, 0.0596], ["S", 0.3132, 0.748, 0.9981], ["S", 0.3147, 0.7474, 0.1213], ["W", 0.8141, 0.4153, 0.0598], ["S", 0.4806, 0.0809, 0.9984], ["S", 0.4812, 0.0817, 0.1213], ["W", 0.9814, 0.7485, 0.0598], ["S", 0.6476, 0.4144, 0.9981], ["S", 0.6471, 0.4157, 0.121], ["W", 0.9808, 0.2481, 0.06], ["S", 0.6472, 0.9146, 0.9978], ["S", 0.6462, 0.9116, 0.1194], ["O", 0.5502, 0.0141, 0.6332], ["Mg", 0.5132, 0.7019, 0.5395], ["B", 0.6129, 0.5808, 0.4657], ["Mg", 0.0644, 0.1527, 0.7325], ["B", 0.2371, 0.3026, 0.2537], ["B", 0.7087, 0.5454, 0.7404], ["O", 0.0475, 0.9832, 0.8968], ["B", 0.5499, 0.1559, 0.3192], ["O", 0.7256, 0.5031, 0.7885], ["Mg", 0.9677, 0.1039, 0.5857], ["O", 0.5869, 0.2118, 0.3692], ["O", 0.5267, 0.2307, 0.2794], ["Mg", 0.8205, 0.7302, 0.2645], ["Mg", 0.9244, 0.3427, 0.539], ["Mg", 0.9243, 0.0052, 0.8465], ["Mg", 0.1781, 0.5571, 0.2727], ["O", 0.3603, 0.7274, 0.2881], ["Mg", 0.8037, 0.2623, 0.3837], ["O", 0.2861, 0.9738, 0.5778], ["O", 0.0713, 0.347, 0.7083], ["O", 0.0004, 0.82, 0.226], ["Mg", 0.084, 0.8688, 0.4036], ["O", 0.8714, 0.8848, 0.5758], ["O", 0.3158, 0.0648, 0.7328], ["B", 0.3864, 0.1824, 0.2649], ["Mg", 0.8445, 0.8342, 0.5006], ["B", 0.6183, 0.2762, 0.547], ["O", 0.2829, 0.0478, 0.2677], ["O", 0.994, 0.2695, 0.402], ["O", 0.5534, 0.6641, 0.8193], ["Mg", 0.9276, 0.1865, 0.2609], ["Mg", 0.2068, 0.7141, 0.7884], ["O", 0.4208, 0.2101, 0.6622], ["O", 0.1399, 0.7104, 0.2428], ["Mg", 0.572, 0.5056, 0.5687], ["O", 0.5645, 0.7616, 0.618], ["O", 0.8169, 0.138, 0.562], ["Mg", 0.6437, 0.9321, 0.6725], ["O", 0.0169, 0.5525, 0.5493], ["O", 0.1087, 0.1856, 0.2547], ["Mg", 0.6308, 0.4145, 0.3766], ["B", 0.8683, 0.9347, 0.3243], ["B", 0.0132, 0.7038, 0.2401], ["O", 0.011, 0.1868, 0.8036], ["O", 0.3426, 0.1058, 0.4351], ["O", 0.2817, 0.7613, 0.4653], ["B", 0.4203, 0.6312, 0.8043], ["O", 0.5144, 0.928, 0.4327], ["Mg", 0.6963, 0.0641, 0.4992], ["Mg", 0.8756, 0.4208, 0.2893], ["O", 0.3172, 0.4947, 0.7925], ["O", 0.1192, 0.0694, 0.4106], ["O", 0.9869, 0.5465, 0.6596], ["Mg", 0.9354, 0.4196, 0.7175], ["O", 0.8249, 0.4569, 0.3644], ["Mg", 0.6351, 0.6691, 0.6745], ["O", 0.7545, 0.2519, 0.6872], ["O", 0.6994, 0.0639, 0.2252], ["Mg", 0.3873, 0.454, 0.7278], ["B", 0.9772, 0.301, 0.452], ["O", 0.8483, 0.9667, 0.2736], ["O", 0.6767, 0.6472, 0.5122], ["O", 0.6083, 0.4581, 0.4504], ["O", 0.9408, 0.8626, 0.33], ["O", 0.4978, 0.4507, 0.3455], ["B", 0.1778, 0.9485, 0.7347], ["O", 0.0713, 0.3408, 0.492], ["Mg", 0.4025, 0.894, 0.5842], ["O", 0.9881, 0.7776, 0.6133], ["Mg", 0.0109, 0.7188, 0.6853], ["Mg", 0.1137, 0.3927, 0.7878], ["O", 0.4907, 0.8619, 0.5203], ["O", 0.0218, 0.8326, 0.4864], ["O", 0.553, 0.644, 0.438], ["Mg", 0.0085, 0.8029, 0.8671], ["O", 0.5816, 0.4988, 0.7173], ["O", 0.4111, 0.5876, 0.6754], ["O", 0.6273, 0.6488, 0.2418], ["O", 0.0544, 0.3432, 0.6126], ["Mg", 0.3365, 0.1646, 0.5916], ["O", 0.6148, 0.0463, 0.7388], ["O", 0.2374, 0.8644, 0.3627], ["O", 0.8491, 0.6049, 0.8809], ["O", 0.9953, 0.3882, 0.2384], ["O", 0.1755, 0.7935, 0.8528], ["Mg", 0.4815, 0.0757, 0.6905], ["Mg", 0.081, 0.9936, 0.2648], ["O", 0.3226, 0.6986, 0.6153], ["Mg", 0.2338, 0.333, 0.5205], ["O", 0.0183, 0.6372, 0.4153], ["O", 0.5029, 0.0161, 0.3137], ["B", 0.426, 0.7139, 0.3314], ["Mg", 0.4166, 0.009, 0.3924], ["O", 0.1662, 0.8196, 0.7343], ["Mg", 0.8656, 0.8373, 0.7474], ["O", 0.7419, 0.6394, 0.611], ["Mg", 0.3958, 0.4817, 0.3993], ["Mg", 0.7244, 0.1842, 0.6156], ["O", 0.8246, 0.6594, 0.7157], ["O", 0.3989, 0.7435, 0.7946], ["O", 0.8009, 0.2123, 0.3097], ["Mg", 0.2956, 0.8704, 0.2883], ["O", 0.4001, 0.5005, 0.548], ["O", 0.2688, 0.2544, 0.7178], ["B", 0.7185, 0.1871, 0.7355], ["O", 0.3422, 0.6155, 0.3692], ["B", 0.3346, 0.1856, 0.7034], ["O", 0.9682, 0.132, 0.6628], ["Mg", 0.71, 0.6381, 0.8365], ["Mg", 0.8645, 0.4663, 0.8232], ["O", 0.7894, 0.2732, 0.7765], ["O", 0.7012, 0.8394, 0.7216], ["Mg", 0.6736, 0.9911, 0.3065], ["Mg", 0.4771, 0.2644, 0.4758], ["O", 0.5906, 0.1769, 0.5109], ["O", 0.8768, 0.8183, 0.8204], ["O", 0.0573, 0.5427, 0.3377], ["O", 0.7396, 0.3486, 0.5763], ["Mg", 0.1063, 0.9358, 0.5542], ["Mg", 0.4718, 0.492, 0.2772], ["B", 0.4245, 0.6763, 0.6367], ["O", 0.8405, 0.2744, 0.4631], ["Mg", 0.1282, 0.5485, 0.6118], ["Mg", 0.64, 0.8426, 0.4104], ["Mg", 0.8774, 0.549, 0.5997], ["O", 0.3625, 0.2906, 0.2484], ["Mg", 0.8337, 0.1831, 0.8324], ["O", 0.7896, 0.9566, 0.4661], ["B", 0.9665, 0.5491, 0.3731], ["Mg", 0.9496, 0.0779, 0.4186], ["Mg", 0.0774, 0.6835, 0.491], ["O", 0.5671, 0.7979, 0.3377], ["O", 0.88, 0.3449, 0.8758], ["O", 0.1601, 0.1467, 0.5597], ["Mg", 0.2168, 0.6869, 0.39], ["O", 0.5109, 0.3104, 0.5535], ["B", 0.8631, 0.7708, 0.6012], ["Mg", 0.6137, 0.8731, 0.7917], ["B", 0.4226, 0.8475, 0.4727], ["O", 0.7417, 0.9899, 0.845], ["O", 0.8151, 0.9772, 0.3637], ["O", 0.8853, 0.5887, 0.2566], ["O", 0.3026, 0.2945, 0.4489], ["B", 0.033, 0.2781, 0.6602], ["O", 0.0407, 0.5254, 0.7825], ["O", 0.2713, 0.4381, 0.2601], ["O", 0.0644, 0.9672, 0.7299], ["B", 0.2502, 0.1559, 0.4303], ["H", 0.6711, 0.0009, 0.195], ["H", 0.9993, 0.4187, 0.2029], ["H", 0.5997, 0.7176, 0.2348], ["H", 0.6532, 0.1192, 0.2219], ["H", 0.1359, 0.0567, 0.9096], ["H", 0.2595, 0.848, 0.8728], ["H", 0.8396, 0.559, 0.9138], ["H", 0.9145, 0.3663, 0.9107]]}, "definitions": "The barrier for holes is the channel's valence edge less the insulator's, and that for electrons is the insulator's conduction edge less the channel's. By our own rule, the glass's valence edge passes over one filled level for every 20 anions, which in oxides usually puts it 0.2 to 0.7 eV under the highest, and with nitrogen can put it further. Its conduction edge passes over up to as many empty levels that are spread over fewer than ten atoms.", "run_times": ["r²SCAN and HSE06 on the channel in our DFT code, 2 runs (3 to 12 atoms): 22 to 28 s each on 16 vCPUs (AMD EPYC, Intel Xeon).", "melt, quench and vibrations of the glass with PET-MAD, 6 runs (129 atoms): 2,353 to 2,825 s each on 4 vCPUs (AMD EPYC).", "r²SCAN relaxation of the glass in our DFT code, 6 runs (129 atoms): 136 to 597 s each on 16 vCPUs (AMD EPYC, Intel Xeon).", "levels of the glass in our DFT code, once with HSE06 and twice with dielectric-dependent PBE0, 6 runs (129 atoms): 251 to 660 s each on 16 vCPUs (Intel Xeon).", "melt and quench of the film with PET-MAD, 16 runs (156 atoms): 1,926 to 3,214 s each on 4 vCPUs (AMD EPYC).", "relaxation of the sheet on the film with PET-MAD and D3, 16 runs (192 atoms): 480 to 947 s each on 4 vCPUs (AMD EPYC, Intel Xeon).", "r²SCAN+rVV10 relaxation of the stack in our DFT code, 16 runs (192 atoms): 54 to 220 s each on 16 vCPUs (AMD EPYC, Intel Xeon)."]}